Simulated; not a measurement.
{"title": "NF₃ breaking its N–F bond, on bare α-Al₂O₃(0001)", "sort": "an etchant's dissociation", "process": "chemical etching, by neutral molecules or atoms in a vacuum, with no ions, light or solvent", "equation": "the surface + NF₃(g) → F (on 1 Al) + NF₂ (on 1 O), with the surface's O88–Al137 and O96–Al137 formed", "notation": "A star marks an atom that is bound to the rest of the solid, a dot a dangling bond, and (g) one molecule or atom in the gas.", "surface": "bare α-Al₂O₃(0001).", "molecules": ["NF₃, nitrogen trifluoride"], "series": [{"series": "A molecule breaks one of its bonds on a bare surface (the surface: bare α-Al₂O₃(0001))", "what_changes": "the etchant", "here": "NF₃"}, {"series": "A molecule breaks one of its bonds on a bare surface (the etchant: NF₃)", "what_changes": "the surface and its site", "here": "bare α-Al₂O₃(0001)"}], "method": {"slab": "The slab was cut from the bulk crystal, with 4 Al–O₃–Al layers, of which the lowest is held. Its back is bare and relaxed. For this record DFT relaxed all but the 35 held atoms of the slab's 140 (Al₅₆O₈₄), in a periodic cell of 12.58 by 12.58 Å at 120° (1.37 nm²) that is 25 Å high.", "dft": "Plane-wave PAW DFT, with a cutoff of 570 eV (around which the plane waves fade out), the Γ point alone, Gaussian smearing of 0.01 eV and a dipole correction. Each gas is one molecule in a box, at the same cutoff. Structures were converged on r²SCAN+rVV10's own forces, to 0.03 eV/Å unless a doubt says otherwise, by our optimiser, in which a learned potential only chooses the next point. Each energy is then a single point with a search for lower electronic states, magnetic ones included. The values in HSE06-D3(BJ), rev-vdW-DF2 and RPBE are such single points on r²SCAN+rVV10's structures, and not those methods' own minima or saddles. RPBE has no dispersion term, so can put a state that dispersion binds, as it does a large adsorbed molecule, far too high.", "search": "Paths were searched with the potential PET-MAD (PET-MAD-S 1.6, learned from r²SCAN without spin), with D3(BJ) added. From 2 choices of reacting atoms it relaxed 112 poses with the bonds half made, tried to climb from 21 of them to saddles, and drove the bonds from 10 other starts, and found 9 paths, repeats included. 4 of the lowest paths were then tried in DFT. The record gives one that runs downhill from the gas if there is one, and otherwise the lowest, preferring those without side reactions. Each saddle has a negative curvature in DFT, and was followed down on both sides. A lower path, or another reaction altogether, may exist. Any barrier between the gas and the path's start wasn't searched for in DFT. Beside those counts, a second search from 40 new starts, with another learned potential, offered DFT two further paths. The lowest product was sought from poses of the whole gas, and then by 613 relaxations in another learned potential, with the fragments set down at random sites or as in like cases' products. DFT relaxed 3 of the forms that those searches gave. The times that are listed leave out those searches' runs on the potentials.", "zero_point_terms": "They are harmonic, from the vibrations of 11 atoms at and around the reacting bonds, with all the others held.", "warnings": "The optimiser's points go through the program's interface for dynamics, which can warn of a trajectory's energy whenever the search jumps to an unrelated structure. A real change of electronic state at a given structure shows against its single point, and is then listed as a doubt."}, "known_errors": ["This sort of step hasn't been checked against measurements. Where 17 saddles from the same search were set against experiments, mostly for small molecules on silicon and metals, r²SCAN+rVV10's energy from the gas was off by 0.38 eV on average (70% of their mean size), and too low in 16.", "In a random 44 steps with a whole barrier, a harder search from another seed moved that by a mean 0.04 eV (3%), and lowered no highest saddle by over 0.05 eV, but in two it found only a barrier 0.3 or 0.5 eV (5 or 48%) higher. Of eight with a partial or stray path, it lowered one by 1.05 eV (75% of those barriers' mean). Of 11 with no barrier, it gave a saddle in one. ", "Energies are electronic ones, extrapolated to no smearing, with no zero-point, thermal or entropy terms and no spin–orbit coupling. They hold for this slab and coverage, and the slab's size wasn't varied for this case.", "The usual search tries only some starts, at nearby pairs of sites, so for a dissociation it can miss a much easier route, such as an attack from another side or by a farther atom."], "doubts": ["Some of these results are doubtful; see the notes after them."], "reacting_bonds": {"mechanism_searched": "One N–F bond parts. The halves were drawn towards open atoms of the surface, but are free to end anywhere, or to part further.", "site_and_mechanism": "with F drawn to Al and N to O", "bonds_to_break": ["F142–N141"], "pairs_that_the_search_drew_together": ["Al134–F142", "O113–N141"]}, "outcome": "Two saddles were found on the path. The lowest product found with no other bond of the gas parted is F (on 1 Al) + NF₂ (on 1 Al and 1 O).", "values": [{"quantity": "barrier", "definition": "The energy of saddle 1 less that of the path's start. It's the path's largest rise from a minimum to a later saddle. Each method takes its own largest such value, among the sound states that it calculated, so in HSE06-D3(BJ) it's from the path's start to saddle 2.", "eV": {"r²SCAN+rVV10": 0.35, "HSE06-D3(BJ)": 0.45, "rev-vdW-DF2": 0.3, "RPBE": 0.25}, "agreement": "The slab's 3 methods with dispersion span 0.15 eV, or 43% of r²SCAN+rVV10's value.", "zero_point_term_to_add_eV": {"r²SCAN+rVV10": -0.04}}, {"quantity": "saddle's energy from the gas", "definition": "The energy of saddle 1 less that of the reactants apart. It's negative where the saddle lies below the gas's level. Each method takes its own largest such value, among the sound states that it calculated, so in HSE06-D3(BJ) it's from the reactants apart to saddle 2.", "eV": {"r²SCAN+rVV10": -0.25, "HSE06-D3(BJ)": -0.11, "rev-vdW-DF2": -0.16, "RPBE": 0.2}, "agreement": "The slab's 3 methods with dispersion agree on the sign, and span 0.14 eV, or 56% of r²SCAN+rVV10's value. RPBE, without dispersion, has the opposite sign to r²SCAN+rVV10.", "zero_point_term_to_add_eV": {"r²SCAN+rVV10": 0.01}}, {"quantity": "reverse barrier", "definition": "The energy of saddle 1 less that of the path's end. It's the largest such rise on the way back from the path's end. Each method takes its own largest such value, among the sound states that it calculated, so in HSE06-D3(BJ) it's from the path's end to saddle 2.", "eV": {"r²SCAN+rVV10": 1.75, "HSE06-D3(BJ)": 1.74, "rev-vdW-DF2": 1.6, "RPBE": 1.32}, "agreement": "The slab's 3 methods with dispersion span 0.15 eV, or 9% of r²SCAN+rVV10's value.", "zero_point_term_to_add_eV": {"r²SCAN+rVV10": -0.01}}, {"quantity": "largest rise", "definition": "Each method's own largest rise from one state to a later one, between the reactants and the products, among the states that it calculated. In r²SCAN+rVV10 it's from the path's start to saddle 1.", "eV": {"r²SCAN+rVV10": 0.35, "HSE06-D3(BJ)": 0.45, "rev-vdW-DF2": 0.3, "RPBE": 0.25}, "agreement": "The slab's 3 methods with dispersion span 0.15 eV, or 43% of r²SCAN+rVV10's value.", "zero_point_term_to_add_eV": {"r²SCAN+rVV10": -0.04}}, {"quantity": "adsorption energy", "definition": "The energy of the path's start less that of the reactants apart. It's negative where the gas binds, before it reacts. Only places near the reacting sites were searched.", "eV": {"r²SCAN+rVV10": -0.6, "HSE06-D3(BJ)": -0.56, "rev-vdW-DF2": -0.46, "RPBE": -0.05}, "agreement": "The slab's 3 methods with dispersion agree on the sign, and span 0.14 eV, or 23% of r²SCAN+rVV10's value. RPBE, without dispersion, has the same sign as r²SCAN+rVV10.", "zero_point_term_to_add_eV": {"r²SCAN+rVV10": 0.05}}, {"quantity": "reaction energy", "definition": "The energy of the path's end less that of the reactants apart. It's negative where the step releases energy. The product is the minimum in which this path ends, and may not be the lowest.", "eV": {"r²SCAN+rVV10": -2.0, "HSE06-D3(BJ)": -1.86, "rev-vdW-DF2": -1.76, "RPBE": -1.12}, "agreement": "The slab's 3 methods with dispersion agree on the sign, and span 0.24 eV, or 12% of r²SCAN+rVV10's value. RPBE, without dispersion, has the same sign as r²SCAN+rVV10.", "zero_point_term_to_add_eV": {"r²SCAN+rVV10": 0.03}}, {"quantity": "reaction energy to the lowest product found", "definition": "The energy of the same bond's splitting, to the lowest product of a separate search over sites and conformers, which a learned potential proposed and DFT relaxed. No path to that product was calculated. This case's series take this value. In it N141 is bonded to O113, F144, F143 and Al134; F142 is bonded to Al134. The lowest product also has O118–Al134 formed, and O113–Al134 parted, which its energy includes.", "eV": {"r²SCAN+rVV10": -2.29, "HSE06-D3(BJ)": -2.06, "rev-vdW-DF2": -2.15, "RPBE": -1.5}, "agreement": "The slab's 3 methods with dispersion agree on the sign, and span 0.23 eV, or 10% of r²SCAN+rVV10's value. RPBE, without dispersion, has the same sign as r²SCAN+rVV10."}], "rate_constants": {"about": "log₁₀ of rates in s⁻¹ over one saddle at one site, by harmonic transition-state theory. Each takes its method's energies, and r²SCAN+rVV10's quantum vibrations of the atoms that the zero-point terms cover, with those under 50 cm⁻¹ raised to that. The spread is that of the methods with dispersion. It isn't the whole error, since tunnelling, other paths, anharmonic motion and the other atoms' entropy are left out. None is given where a barrier is too low for the theory, or from a molecule that the method binds by under 3kT. They haven't been checked against measurements, and aren't rates of growth or etching.", "tables": [{"of": "From the gas over saddle 1. It's for a free site and an ideal gas at 1 Torr, and holds while adsorbed molecules mostly desorb again. None is given where they would mostly fill the site. In HSE06-D3(BJ) another of the path's rises is larger, so there the step can be slower than this.", "rates": [{"celsius": 25, "log10_per_second": {"r²SCAN+rVV10": null, "HSE06-D3(BJ)": 3.9, "rev-vdW-DF2": 3.9, "RPBE": -2.2}}, {"celsius": 250, "log10_per_second": {"r²SCAN+rVV10": 4.1, "HSE06-D3(BJ)": 3.2, "rev-vdW-DF2": 3.2, "RPBE": -0.3}, "spread_in_decades": 0.9}, {"celsius": 600, "log10_per_second": {"r²SCAN+rVV10": 3.5, "HSE06-D3(BJ)": 3.0, "rev-vdW-DF2": 3.0, "RPBE": 0.9}, "spread_in_decades": 0.5}]}, {"of": "From the path's start over saddle 1. The molecule can desorb instead, so this doesn't rank gases by how readily they react. In HSE06-D3(BJ) another of the path's rises is larger, so there the step can be slower than this.", "rates": [{"celsius": 25, "log10_per_second": {"r²SCAN+rVV10": 7.6, "HSE06-D3(BJ)": 6.9, "rev-vdW-DF2": 8.5, "RPBE": null}, "spread_in_decades": 1.6}, {"celsius": 250, "log10_per_second": {"r²SCAN+rVV10": 10.0, "HSE06-D3(BJ)": 9.6, "rev-vdW-DF2": 10.6, "RPBE": null}, "spread_in_decades": 1.0}, {"celsius": 600, "log10_per_second": {"r²SCAN+rVV10": 11.4, "HSE06-D3(BJ)": 11.1, "rev-vdW-DF2": 11.7, "RPBE": null}, "spread_in_decades": 0.6}]}, {"of": "Backwards from the path's end over saddle 1. In HSE06-D3(BJ) another of the path's rises is larger, so there the step can be slower than this.", "rates": [{"celsius": 25, "log10_per_second": {"r²SCAN+rVV10": -15.9, "HSE06-D3(BJ)": -14.9, "rev-vdW-DF2": -13.4, "RPBE": -8.7}, "spread_in_decades": 2.5}, {"celsius": 250, "log10_per_second": {"r²SCAN+rVV10": -3.1, "HSE06-D3(BJ)": -2.6, "rev-vdW-DF2": -1.7, "RPBE": 1.0}, "spread_in_decades": 1.4}, {"celsius": 600, "log10_per_second": {"r²SCAN+rVV10": 3.7, "HSE06-D3(BJ)": 4.0, "rev-vdW-DF2": 4.5, "RPBE": 6.1}, "spread_in_decades": 0.8}]}]}, "notes": ["Where two minima follow each other on the path, the saddle between them wasn't located. They can differ in conformation or in bonding.", "In the potential, 3 of the 9 paths that were found reached the product with no saddle."], "states": {"about": "All of these are r²SCAN+rVV10's, unless a key names another method. An atom's number is its place in the cell, and a bonded neighbour is any atom within about 1.3 times the sum of the covalent radii, which at a saddle can be a mere contact. Energies count from the surface before the step, with any arriving gas far away. An imaginary wavenumber is from DFT's curvature along a direction that the optimiser's model gave, so its size is a lower limit. A slab's gap and edges are those of the whole thin slab at its k-points, surface states and underside included, so they aren't the material's own. Where a molecule has no bound empty level, its LUMO is a state of its box. The dipole is the whole cell's, and is positive where its positive end is on top.", "in_order": [{"state": "the surface before the step", "is": "a minimum", "bonded_neighbours_Å": {"O113": "Al134 1.69, Al109 1.80, Al99 1.89", "Al134": "O132 1.69, O113 1.69, O121 1.69"}, "bader_charges_e": {"O113": -1.71, "Al134": 2.55}, "gap_eV": {"r²SCAN+rVV10": 5.37, "HSE06-D3(BJ)": 6.18}, "band_edges_from_the_vacuum_eV": {"r²SCAN+rVV10": {"highest_filled": -6.65, "lowest_empty": -1.28}, "HSE06-D3(BJ)": {"highest_filled": -7.37, "lowest_empty": -1.19}}, "dipole_e_Å": 0.01}, {"state": "the arriving gas", "is": "a molecule of NF₃", "lengths_Å": {"F142–N141": 1.38}, "bonded_neighbours_Å": {"N141": "F143 1.38, F144 1.38, F142 1.38", "F142": "N141 1.38"}, "bader_charges_e": {"N141": 0.88, "F142": -0.29}, "homo_lumo_gap_eV": {"r²SCAN+rVV10": 8.08, "HSE06-D3(BJ)": 9.71}}, {"state": "the path's start", "is": "a minimum", "energy_eV": -0.6, "lengths_Å": {"F142–N141": 1.36, "Al134–F142": 2.98, "O113–N141": 2.95}, "bonded_neighbours_Å": {"O113": "Al134 1.70, Al109 1.79, Al99 1.88", "Al134": "O121 1.70, O132 1.70, O113 1.70, N141 2.15", "N141": "F142 1.36, F144 1.36, F143 1.36, Al134 2.15", "F142": "N141 1.36"}, "bader_charges_e": {"O113": -1.71, "Al134": 2.56, "N141": 0.76, "F142": -0.26, "sum over the atoms from the gas": -0.01}, "gap_eV": {"r²SCAN+rVV10": 4.77, "HSE06-D3(BJ)": 6.09}, "dipole_e_Å": 0.24, "other_bonds_since_the_reactants": "Al134–N141 formed"}, {"state": "saddle 1", "is": "a saddle", "energy_eV": -0.25, "lengths_Å": {"F142–N141": 1.43, "Al134–F142": 2.6, "O113–N141": 2.9}, "imaginary_wavenumber_per_cm": 139, "bonded_neighbours_Å": {"O113": "Al134 1.69, Al109 1.80, Al99 1.88", "Al134": "O132 1.69, O113 1.69, O121 1.69", "N141": "F144 1.36, F143 1.36, F142 1.43", "F142": "N141 1.43"}, "bader_charges_e": {"O113": -1.71, "Al134": 2.56, "N141": 0.84, "F142": -0.33, "sum over the atoms from the gas": -0.03}, "gap_eV": {"r²SCAN+rVV10": 4.29, "HSE06-D3(BJ)": 5.74}, "dipole_e_Å": 0.11}, {"state": "intermediate 1", "is": "a minimum", "energy_eV": -0.53, "lengths_Å": {"F142–N141": 1.57, "Al134–F142": 1.94, "O113–N141": 3.16}}, {"state": "intermediate 2", "is": "a minimum", "energy_eV": -0.54, "lengths_Å": {"F142–N141": 1.58, "Al134–F142": 1.94, "O113–N141": 3.58}}, {"state": "saddle 2", "is": "a saddle", "energy_eV": -0.51, "lengths_Å": {"F142–N141": 1.73, "Al134–F142": 1.85, "O113–N141": 3.11}, "imaginary_wavenumber_per_cm": 73, "bonded_neighbours_Å": {"O113": "Al134 1.71, Al109 1.78, Al99 1.88", "Al134": "O132 1.70, O113 1.71, O121 1.72, F142 1.85", "N141": "F144 1.32, F143 1.33, F142 1.73", "F142": "N141 1.73, Al134 1.85"}, "bader_charges_e": {"O113": -1.71, "Al134": 2.58, "N141": 0.9, "F142": -0.54, "sum over the atoms from the gas": -0.1}, "gap_eV": {"r²SCAN+rVV10": 0.52, "HSE06-D3(BJ)": 1.43}, "dipole_e_Å": 0.31}, {"state": "the path's end", "is": "a minimum", "energy_eV": -2.0, "lengths_Å": {"F142–N141": 2.99, "Al134–F142": 1.66, "O113–N141": 2.99}, "bonded_neighbours_Å": {"O113": "Al109 1.75, Al134 1.77, Al99 1.87", "Al134": "F142 1.66, O132 1.75, O113 1.77, O121 1.78", "N141": "F144 1.38, F143 1.39, O128 1.42", "F142": "Al134 1.66"}, "bader_charges_e": {"O113": -1.71, "Al134": 2.6, "N141": 0.77, "F142": -0.89, "sum over the atoms from the gas": -0.73}, "gap_eV": {"r²SCAN+rVV10": 4.88, "HSE06-D3(BJ)": 5.78}, "dipole_e_Å": -0.74, "other_bonds_since_the_reactants": "O81–Al137, O88–Al137, O96–Al137 and O128–N141 formed"}]}, "structures": {"about": "Positions in Å of the reacting groups and the atoms that hold them, with the vacuum along +z. The minima and saddles are r²SCAN+rVV10's. The slab is periodic in its plane, so two bonded atoms may be printed a cell apart.", "the path's start": "Al99 2.69 0.53 11.47; Al109 3.58 3.11 11.75; O113 2.46 2.01 12.62; O121 0.63 4.24 12.62; O128 3.19 4.63 12.63; O132 -0.39 1.53 12.61; Al134 0.90 2.59 12.90; N141 0.90 2.59 15.05; F142 1.03 1.36 15.62; F143 1.90 3.31 15.62; F144 -0.23 3.09 15.62", "saddle 1": "Al99 2.69 0.52 11.47; Al109 3.59 3.11 11.75; O113 2.47 2.00 12.61; O121 0.62 4.25 12.61; O128 3.19 4.63 12.63; O132 -0.39 1.53 12.62; Al134 0.90 2.60 12.87; N141 1.86 3.40 15.09; F142 0.81 2.51 15.46; F143 2.91 2.90 15.79; F144 1.54 4.52 15.77", "saddle 2": "Al99 2.68 0.53 11.48; Al109 3.57 3.10 11.76; O113 2.44 2.01 12.61; O121 0.64 4.22 12.60; O128 3.20 4.64 12.62; O132 -0.39 1.53 12.60; Al134 0.88 2.58 13.05; N141 2.09 3.93 15.03; F142 0.89 2.69 14.90; F143 2.74 3.47 16.10; F144 1.36 4.91 15.51", "the path's end": "Al99 2.67 0.53 11.50; Al109 3.58 3.02 11.75; O113 2.43 2.03 12.60; O121 0.67 4.19 12.55; O128 3.31 4.65 12.77; O132 -0.35 1.57 12.57; Al134 0.88 2.58 13.28; N141 2.93 4.54 14.14; F142 0.84 2.56 14.94; F143 3.96 3.82 14.72; F144 3.19 5.80 14.65"}, "notes_on_the_results": {"doubts": ["Another proposed path, which might be lower, came to nothing in DFT. The path has a hump, at which no saddle was found."]}, "run_times": ["search for the step's paths with the learned potential PET-MAD and D3(BJ) (144 atoms): 3,413 s on 16 vCPUs (AMD EPYC).", "starts for a second search with the learned potential PET-MAD and D3(BJ) (144 atoms): 534 s on 8 vCPUs (AMD EPYC).", "searches for saddles and their ends with a learned potential, and not DFT (144 atoms): 176 s on one shared H100.", "single points on a second search's paths with the learned potential PET-MAD and D3(BJ) (144 atoms): 168 s on 4 vCPUs (AMD EPYC).", "r²SCAN+rVV10 relaxation, with the learned potential PET-MAD choosing the steps, 7 runs (140 to 144 atoms): 62 to 233 s each on 16 vCPUs (AMD EPYC, AMD EPYC 9755, Intel Xeon).", "r²SCAN+rVV10 single point, with a search for lower electronic states, 13 runs (140 to 144 atoms): 50 to 146 s each on 16 vCPUs (AMD EPYC, AMD EPYC 9755, Intel Xeon, Intel Xeon 6975P-C).", "r²SCAN+rVV10 relaxation of a molecule in the DFT code, with the learned potential PET-MAD choosing the steps (4 atoms): 17 s on 8 vCPUs (AMD EPYC).", "r²SCAN+rVV10 single point of a molecule in the DFT code, with a search for lower electronic states (4 atoms): 14 s on 8 vCPUs (AMD EPYC).", "r²SCAN+rVV10 search for saddles and their ends in the DFT code, with the learned potential PET-MAD choosing the steps (144 atoms): 4,983 s on 16 vCPUs (AMD EPYC).", "rev-vdW-DF2 single point, with a search for lower electronic states, 2 runs (140 to 144 atoms): 41 to 70 s each on 16 vCPUs (AMD EPYC, AMD EPYC 9755).", "RPBE single point, with a search for lower electronic states, 2 runs (140 to 144 atoms): 31 to 42 s each on 16 vCPUs (AMD EPYC, Intel Xeon 6975P-C).", "HSE06-D3(BJ) single point, with a search for lower electronic states (144 atoms): 18 s on one H100.", "ωB97M-V single point, with a search for lower electronic states (144 atoms): 28 s on one H100.", "rev-vdW-DF2 single point of a molecule in the DFT code, with a search for lower electronic states (4 atoms): 11 s on 8 vCPUs (AMD EPYC).", "RPBE single point of a molecule in the DFT code, with a search for lower electronic states (4 atoms): 6 s on 8 vCPUs (AMD EPYC).", "HSE06-D3(BJ) single point of a molecule in the DFT code, with a search for lower electronic states (4 atoms): 12 s on 8 vCPUs (AMD EPYC).", "HSE06-D3(BJ) single point, with a search for lower electronic states (140 atoms): 12 s on one H200.", "rev-vdW-DF2 single points on 4 structures in the DFT code, with a search for lower electronic states (144 atoms): 156 s on 16 vCPUs (AMD EPYC).", "RPBE single points on 4 structures in the DFT code, with a search for lower electronic states (144 atoms): 180 s on 16 vCPUs (AMD EPYC).", "HSE06-D3(BJ) single points on 4 structures in the DFT code, with a search for lower electronic states (144 atoms): 44 s on one H200.", "r²SCAN+rVV10 force constants by finite differences in the DFT code, 5 runs (140 to 144 atoms): 605 to 1,206 s each on 16 vCPUs (AMD EPYC 9755).", "r²SCAN+rVV10 force constants by finite differences in the DFT code (4 atoms): 47 s on 8 vCPUs (AMD EPYC)."]}